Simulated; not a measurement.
{"formula": "MgCo4O8", "space_group": "C2", "property": "relaxed structure and formation energy", "method": {"name": "r²SCAN+U (U = 2.3 eV on Co)", "program": "dft", "known_error": "On oxides and halides with a U in our tests, it missed measured formation enthalpies by 0.03 eV per atom and volumes by 1% on average. Its competing phases and elements may have used any of our builds. Put on one zero, their energies agreed within 0.13 meV per atom in nine of ten, but about one magnetic run in fifty ended in another state."}, "notes": ["A learned potential took the relaxation's first steps, and DFT finished it. No distortion of lower symmetry was looked for, except any that an order of spins or orbitals brings, so the crystal may be unstable against one.", "The hull is built from a list of measured and predicted phases of these elements, in the same method. Most of those were relaxed by a learned potential and then loosely by DFT, which in a few left the potential's cell as it was.", "The energies of the metals with a U, and of O₂, F₂ and Cl₂, each have a shift that is fitted to measured formation enthalpies.", "A label such as Co1 counts that element's sites, in the structure's order.", "The formation energy is relative to hcp Mg, Co's fitted energy and O₂'s fitted energy.", "Its gap is called direct or indirect in the zone of the magnetic cell, which is twice as large as the crystal's primitive cell and folds its bands.", "In our tests on oxides, the gap in r²SCAN with a U missed measured ones by 0.5 eV on average, and was about as often too wide as too narrow.", "r²SCAN+U can choose the wrong magnetic order, or give one to a crystal that really has none.", "With a U, an order of the d orbitals can distort a crystal far more than it really does."], "caution": "Some of these results are doubtful; see the notes after them.", "structure": {"cell": {"a": 7.952, "b": 7.956, "c": 5.693, "beta": 134.27}, "sites": [["Mg", "2a", 0, 0, 0], ["Co", "4c", 0.0008, 0.3805, 0.2477], ["Co", "4c", 0.2456, 0.6258, 0.2462], ["O", "4c", 0.0004, 0.1397, 0.2798], ["O", "4c", 0.0001, 0.6187, 0.7841], ["O", "4c", 0.2212, 0.3631, 0.7158], ["O", "4c", 0.2209, 0.3967, 0.2124]], "relaxed_in": "r²SCAN+U (U = 2.3 eV on Co)", "before_relaxation": {"source": "a calculated one from the Alexandria database", "space_group": "F-43m", "cell": {"a": 8.105}, "sites": [["Mg", "4a", 0, 0, 0], ["Co", "16e", 0.3763, 0.3763, 0.3763], ["O", "16e", 0.1396, 0.1396, 0.1396], ["O", "16e", 0.6069, 0.6069, 0.6069]]}}, "values": {"formation_energy_eV_per_atom": -1.335, "energy_above_hull_meV_per_atom": 94, "band_gap_eV": 1.46, "gap_is_direct": false, "least_direct_gap_eV": 1.49, "density_g_per_cm3": 5.0, "volume_Å3_per_atom": 9.92, "magnetic_order": "antiferromagnetic", "kind_of_order_is_decided_in_this_method": true, "net_moment_μB_per_formula_unit": 0.0, "dimensions_of_bonding": 3, "is_polar": true, "nearest_neighbours_Å": {"Co–O": 1.83, "Mg–O": 1.93}, "neighbours": {"Mg": "4 O (2 at 1.93 and 2 at 1.94 Å) [MgO₄ tetrahedron]", "Co1": "6 O at 1.88 to 1.93 Å [CoO₆ octahedron, angles 82 to 98°]", "Co2": "6 O at 1.83 to 1.94 Å [CoO₆ octahedron, angles 82 to 98°]", "O1 and O3": "3 Co at 1.90 to 1.94 Å and 1 Mg at 1.93 to 1.94 Å", "O2 and O4": "3 Co at 1.83 to 1.90 Å"}, "shortest_distances_of_other_pairs_Å": {"Co–Co": 2.76, "Mg–Co": 3.29}, "lowest_mixture_of_other_formulas": [{"formula": "MgCo2O4", "space_group": "Fd-3m", "share_of_atoms": 0.538, "formation_energy_eV_per_atom": -1.78, "structure_is_from": "the Materials Project"}, {"formula": "Co3O4", "space_group": "Fd-3m", "share_of_atoms": 0.359, "formation_energy_eV_per_atom": -1.309, "structure_is_from": "the Materials Project"}, {"formula": "O2", "share_of_atoms": 0.103}], "energy_above_that_mixture_meV_per_atom": 94}, "notes_on_the_results": {"notes": ["The crystal's relaxation began in space group F-43m with 13 atoms in the primitive cell, and didn't keep that symmetry.", "Through its 4 O, Mg shares corners with 12 Co. Through its 6 O, each Co shares edges with 6 Co, and corners with 3 Mg.", "Another structure of this formula, one from the Materials Project in space group R-3m, lies 3 meV per atom above the crystal, which counts as a tie, and its volume is about 2% larger.", "Occupations of the d shells' natural orbitals, out of 1 for each spin, with U = 2.3 eV on Co: Co1, 0.99 × 2, 0.98, 0.34, 0.33 in both spins; Co2, majority 1.00 × 2, 0.99, 0.57, 0.54 and minority 0.99 × 2, 0.50, 0.34, 0.16.", "The electrons with a U may settle in several states, and this is the lowest that a search found in this cell. The orbitals with a U have less symmetry than the starting structure, and the atoms were free to follow."]}, "run_times": {"relaxation_and_ground_state": ["The learned potential PET-OMat, first guess at the structure, which DFT may not use (13 atoms): 10 s on 4 vCPUs (AMD EPYC).", "r²SCAN+U single point, 4 runs (13 atoms, 4×4×4 k-mesh, spin-polarised): 30 s to 5.3 min each on 4 vCPUs (AMD EPYC), summing to 16 min.", "r²SCAN+U search for the lowest filling of the orbitals, 4 runs (spin-polarised, light settings): from 36 s (26 atoms, 12 k-points) to 7.2 min (13 atoms, 25 k-points) on 4 vCPUs (AMD EPYC), summing to 19 min.", "r²SCAN+U single point, 24 runs: from 10 s (13 atoms, 4×4×4 k-mesh, light settings) to 82 s (13 atoms, 4×4×4 k-mesh, spin-polarised) on 4 vCPUs (AMD EPYC), summing to 14 min.", "r²SCAN+U single point, 6 runs (spin-polarised, light settings): from 24 s to 41 s (both of those: 13 atoms, 192 k-points) on 16 vCPUs (AMD EPYC), summing to 3.1 min.", "r²SCAN+U relaxation, 5 runs (spin-polarised): from 12 s (13 atoms, 5×5×5 k-mesh, 6 steps) to 77 s (26 atoms, 150 k-points, 7 steps) on 16 vCPUs (AMD EPYC), summing to 3.3 min.", "r²SCAN+U single point with band energies, 2 runs (26 atoms, 150 k-points, spin-polarised): 37 s (bands at 10 k-points) and 54 s (bands at 85 k-points) on 16 vCPUs (AMD EPYC).", "Together these used 5.4 vCPU-hours."]}}